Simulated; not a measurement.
{"formula": "RbMg4Bi2As", "space_group": "P4/mmm", "property": "relaxed structure and formation energy", "method": {"name": "r²SCAN+rVV10", "program": "our DFT code"}, "notes": ["A learned potential took the relaxation's first steps, and DFT finished it. No distortion of lower symmetry was looked for, except any that an order of spins or orbitals brings, so the crystal may be unstable against one.", "The values with spin–orbit coupling rest on a further run, with no atom moved. All the others leave it out. In our tests on six compounds, our DFT code and VASP differed by 0.01 eV per atom on average in the coupling's effect on the formation energy.", "The hull is built from a list of measured and predicted phases of these elements, in the same method. Most of those were relaxed by a learned potential and then loosely by DFT, which in a few left the potential's cell as it was.", "Without spin–orbit coupling, which lowers free atoms of Tl, Pb, Bi and Po, the cohesive energy is too high.", "The formation energy is relative to bcc Rb, hcp Mg, rhombohedral Bi and grey As.", "Our list of phases has no other structure of this formula, so none was compared.", "Its two gaps alone don't show whether spin–orbit coupling has inverted the bands.", "Without spin–orbit coupling, the gap in r²SCAN+rVV10 of a compound of Pb, Bi or Po can be far wider than the real one, as it is in PbTe and Bi₂Te₃.", "With spin–orbit coupling a gap in r²SCAN+rVV10 is usually too narrow, unless the bands are inverted, so it needn't be nearer the real one than the gap without."], "structure": {"cell": {"a": 4.636, "c": 10.965}, "sites": [["Rb", "1a", 0, 0, 0], ["Mg", "4i", 0, 0.5, 0.3476], ["Bi", "2h", 0.5, 0.5, 0.1953], ["As", "1b", 0, 0, 0.5]], "relaxed_in": "r²SCAN+rVV10", "before_relaxation": {"source": "a calculated one from the Open Quantum Materials Database", "space_group": "P4/mmm", "cell": {"a": 4.66, "c": 11.026}, "sites": [["Rb", "1a", 0, 0, 0], ["Mg", "4i", 0, 0.5, 0.3476], ["Bi", "2h", 0.5, 0.5, 0.1931], ["As", "1b", 0, 0, 0.5]]}}, "values": {"formation_energy_eV_per_atom": -0.573, "energy_above_hull_meV_per_atom": 19, "cohesive_energy_eV_per_atom": 2.6, "band_gap_eV": 0.81, "gap_is_direct": false, "least_direct_gap_eV": 0.95, "density_g_per_cm3": 4.76, "volume_Å3_per_atom": 29.46, "magnetic_order": "none", "formation_energy_with_spin_orbit_eV_per_atom": -0.556, "band_gap_with_spin_orbit_eV": 0.49, "least_direct_gap_with_spin_orbit_eV": 0.49, "dimensions_of_bonding": 3, "is_polar": false, "nearest_neighbours_Å": {"Mg–As": 2.86, "Mg–Bi": 2.86, "Rb–Bi": 3.92}, "neighbours": {"Rb": "8 Bi at 3.92 Å, 8 Mg at 4.46 Å and 4 Rb at 4.64 Å", "Mg": "2 Bi at 2.86 Å, 2 As at 2.86 Å and 5 Mg (4 at 3.28 and 1 at 3.34 Å)", "Bi": "4 Mg at 2.86 Å and 4 Rb at 3.92 Å", "As": "8 Mg at 2.86 Å [AsMg₈ cube]"}, "lowest_mixture_of_other_formulas": [{"formula": "RbMg4Bi3", "space_group": "P4/mmm", "share_of_atoms": 0.5, "formation_energy_eV_per_atom": -0.465, "structure_is_from": "OQMD"}, {"formula": "Mg3As2", "space_group": "Ia-3", "share_of_atoms": 0.312, "formation_energy_eV_per_atom": -0.78, "structure_is_from": "the Materials Project"}, {"formula": "RbMgBi", "space_group": "P4/nmm", "share_of_atoms": 0.188, "formation_energy_eV_per_atom": -0.618, "structure_is_by_analogy": true}], "energy_above_that_mixture_meV_per_atom": 19}, "notes_on_the_results": {"notes": ["No moments survive from a start with parallel spins.", "The band gap is indirect, from X to Γ. The least direct gap lies at Γ."], "on_the_method": {"known_error": "On compounds with a large volume per atom in our tests, it missed measured formation enthalpies by 0.06 eV per atom and volumes by 1.7% on average. Its competing phases and elements may have used any of our builds. Put on one zero, their energies agreed within 0.13 meV per atom in nine of ten, but about one magnetic run in fifty ended in another state."}}, "run_times": {"relaxation_and_ground_state": ["The learned potential PET-MAD, first guess at the structure, which DFT may not use (8 atoms): 11 s on 4 vCPUs (Intel Xeon).", "Our DFT code, r²SCAN+rVV10 single point, 3 runs (8 atoms): from 7 s (64 k-points) to 13 s (36 k-points, spin-polarised) on 4 vCPUs (Intel Xeon), summing to 30 s.", "Our DFT code, r²SCAN+rVV10 relaxation (8 atoms, 100 k-points, 5 steps): 22 s on 4 vCPUs (Intel Xeon).", "Our DFT code, r²SCAN+rVV10 single point with band energies (8 atoms, 100 k-points, bands at 78 k-points): 7 s on 16 vCPUs (Intel Xeon).", "Our DFT code, r²SCAN+rVV10 single point with band energies (8 atoms, 100 k-points, bands at 14 k-points): 8 s on 4 vCPUs (Intel Xeon).", "Our DFT code, r²SCAN+rVV10+SOC single point with band energies, 2 runs (8 atoms, 64 k-points): 10 s (bands at 9 k-points) and 14 s (with a search for the band edges over many further k-points) on 16 vCPUs (Intel Xeon).", "Together these used 13 vCPU-minutes."]}}